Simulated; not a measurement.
{"formula": "Y4GeTe4", "space_group": "C2/m", "property": "point defect", "of": {"defect": "interstitial Y"}, "method": {"name": "HSE06 supercell at one k-point, with the atoms held where r²SCAN+rVV10 left them after a search in PBEsol, and corrected for its size", "program": "VASP 6.6.1, with our DFT code for the band gap and the permittivities, and pydefect 0.10.1 for the correction", "known_error": "This sort of defect wasn't checked systematically, but donors' levels deeper than 0.1 eV were 0.3 eV from measured ones on average, and anion vacancies' 0.5 eV; those tests had no host whose gap r²SCAN closes."}, "notes": ["Charges from +3 to +1 were calculated, in a supercell of 54 atoms whose images lie 11.3 Å apart. There, at one mean-value k-point, away from Γ, VASP relaxed six defect structures with PBEsol, and then, with r²SCAN+rVV10, the best at each charge that the defect held. A relaxation stops, often at its first step in the second functional, once it is predicted to gain under 4 meV more in the first or 8 meV in the second, and that gain is counted. One that runs out of steps may have up to 50 meV left. The size correction (after Kumagai and Oba) uses a static permittivity of 17 to 24 by axis, from our DFT code's perturbation theory with r²SCAN. That functional gives this crystal next to no gap, so the permittivity is a rough one, from a coarse k-mesh that avoids the points of high symmetry."], "caution": "Some of these results are doubtful; see the notes after them.", "structure": {"cell": {"a": 14.326, "b": 4.29, "c": 10.53, "beta": 120.02}, "sites": [["Y", "4i", 0.1922, 0, 0.2917], ["Y", "4i", 0.4102, 0, 0.0944], ["Ge", "2a", 0, 0, 0], ["Te", "4i", 0.1945, 0, 0.7979], ["Te", "4i", 0.3987, 0, 0.5952]], "relaxed_in": "r²SCAN+rVV10", "starting_structure": "a guess, made by putting other elements into another crystal's structure, and relaxing or resizing it with learned potentials"}, "values": {"host_band_gap_eV": 0.17, "stable_charges": [3, 2, 1, 0], "further_charges_may_be_stable": true, "transition_levels": [{"charges": "+3/+2", "above_valence_band_eV": 0.1, "below_conduction_band_eV": 0.07, "kind": "shallow donor"}, {"charges": "+2/+1", "above_valence_band_eV": 0.14, "below_conduction_band_eV": 0.03, "kind": "shallow donor"}, {"charges": "+1/0", "above_valence_band_eV": 0.17, "below_conduction_band_eV": 0.0, "kind": "shallow donor"}]}, "ground_state": {"method": "r²SCAN+rVV10", "program": "our DFT code", "energy_above_hull_meV_per_atom": 0, "magnetic_order": "none"}, "notes_on_the_results": {"notes": ["VASP then ran HSE06 on two of the defect's structures and on the perfect cell, with the atoms held. Those are the states that were stable in r²SCAN or might become so, and the hybrid hasn't tested any other charge. The valence-band top is the perfect cell's highest level, moved by r²SCAN's step from its k-point to the true top, and the gap of 0.2 eV is HSE06's by our DFT code. Spin–orbit coupling is left out, and may narrow that gap by up to a few tenths of an eV.", "As the Fermi level rises through the gap, the defect's charge goes from +3 to +2, then +1, then 0. (+3/+2) is shallow: no deeper state of its electron was found, and a hydrogen-like model with a calculated band mass of 0.25 free-electron masses binds it by roughly 0.071 eV. (+2/+1) is shallow: no deeper state of its electron was found, and a hydrogen-like model with a calculated band mass of 0.25 free-electron masses binds it by roughly 0.032 eV. (+1/0) is shallow: no supercell had that charge, and a hydrogen-like model with a calculated band mass of 0.25 free-electron masses binds it by under 0.01 eV. No negative state was found to be stable in the gap.", "Counting from the valence-band top, the study from r²SCAN+rVV10's energies, in the same gap, has (+3/+2) shallow, about 0.071 eV from the conduction-band bottom by a hydrogen-like model; (+2/+1) shallow, about 0.032 eV from the conduction-band bottom by a hydrogen-like model; (+1/0) shallow, under 0.01 eV from the conduction-band bottom by a hydrogen-like model.", "At a charge of +3, it has 6 Te at 3.05 Å.", "In HSE06 some of the charge is in a band at a charge of +2, so that state is left out.", "No run was made at a charge of 0, so a deeper state there isn't ruled out. No run was made at a negative charge, since the search stops where PBEsol shows no level of the defect's own for more electrons, so such a state isn't ruled out.", "These further numbers aren't settled. A state at a charge of +2 isn't counted, since some of the charge is in a band. If it is counted, then by HSE06's own states, at +3 and +2, (+3/+2) lies 0.02 eV inside the valence band, and the charge is +2 throughout the gap. The energy of so spread an electron depends on the cell. At its one k-point, the perfect crystal's lowest empty level lies 0.25 eV above the conduction-band bottom, and the electron gains up to 0.08 eV by exchange with itself.", "Only its likeliest places were calculated, so a lower one may have been missed. With so narrow a gap in r²SCAN the bands are far from parabolic, so the band mass is rough, and so is a shallow level's depth. Only the nearest neighbours are listed, so longer bonds may be left out.", "A shallow level's depth isn't the hybrid's own, since the model takes its mass and permittivity from the study in r²SCAN. The level (+3/+2) lies so near the valence-band top that the charge +3 may not be stable.", "In r²SCAN+rVV10 the crystal's bands meet or nearly do, so its step to the valence-band top is rough.", "The remaining notes are on the crystal's structure and ground state.", "The ground state's bands, in r²SCAN+rVV10, touch or overlap only slightly, and that functional can close a real gap."]}, "run_times": {"this_property": ["Our DFT code, r²SCAN single point (9 atoms, 36 k-points): 16 s on 4 vCPUs (Intel Xeon).", "Our DFT code, r²SCAN single point (9 atoms, 300 k-points): 16 s on 16 vCPUs (Intel Xeon).", "Our DFT code, r²SCAN single point with band energies, 2 runs (9 atoms, 180 k-points): 9 s (bands at 27 k-points) and 21 s (bands at 233 k-points) on 16 vCPUs.", "Our DFT code, r²SCAN single point with band energies (9 atoms, 81 k-points, bands at 4 k-points): 22 s on 4 vCPUs (Intel Xeon).", "Our DFT code, HSE06 single point with band energies, 2 runs (9 atoms, 81 k-points, bands at 5 k-points): 3.5 to 4.8 min each on 16 vCPUs.", "Our DFT code, r²SCAN DFPT permittivity and Born charges with their ground state (9 atoms, 30 k-points): 2.5 min on 16 vCPUs (Intel Xeon).", "Our DFT code, r²SCAN DFPT Γ-point phonons with their ground state (9 atoms, 30 k-points): 4.7 min on 16 vCPUs (AMD EPYC).", "pydefect, finite-size charge corrections, 9 runs: 2 to 3 s each on 4 vCPUs, summing to 23 s.", "Its runs, timed or not, include those on the perfect crystal, and the semilocal search for the defect's structures."]}}